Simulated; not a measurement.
{"formula": "La11Cu4Si6", "space_group": "C2/m", "property": "magnetic moments under pressure", "method": {"name": "r²SCAN, from cells of slightly less and more volume with the shape and atoms relaxed, at 0 K", "program": "dft", "known_error": "In our tests of r²SCAN on three strongly magnetic metals, the net moment's fall with pressure was within 12% of the measured one in two of them, but three times too small in YFe₂, and in 29 crystals whose d ln m/d ln V was 1 or more, another meta-GGA found no magnetic order in half, and typically differed by a factor of two in the rest."}, "caution": "The crystal's structure or ground state is in some doubt; see the notes after the results.", "structure": {"cell": {"a": 18.576, "b": 4.373, "c": 14.185, "beta": 104.9}, "sites": [["La", "2a", 0, 0, 0], ["La", "4i", 0.0986, 0, 0.2825], ["La", "4i", 0.1405, 0, 0.8495], ["La", "4i", 0.2199, 0, 0.6034], ["La", "4i", 0.3407, 0, 0.8949], ["La", "4i", 0.4509, 0, 0.3683], ["Cu", "4i", 0.0617, 0, 0.4785], ["Cu", "4i", 0.2482, 0, 0.0469], ["Si", "4i", 0.2638, 0, 0.2318], ["Si", "4i", 0.3739, 0, 0.5461], ["Si", "4i", 0.4883, 0, 0.1542]], "relaxed_in": "r²SCAN", "starting_structure": "a guess, made by putting other elements into another crystal's structure, and relaxing or resizing it with learned potentials"}, "values": {"log_moment_slope_with_log_volume": 1.72, "hydrostatic_bulk_modulus_GPa": 56.9}, "ground_state": {"method": "r²SCAN", "program": "dft", "energy_above_hull_meV_per_atom": 0, "magnetic_order": "ferrimagnetic", "kind_of_order_is_decided_in_this_method": false}, "notes_on_the_results": {"notes": ["With 2% less and more volume (steps of 0.02 in ln V), and the shape and atoms relaxed, in the same magnetic order, the pressure changes by +1.18 and −1.10 GPa, which is a bulk modulus of 56.9 GPa. Each 1% of volume changes a by 0.36%, b by 0.25% and c by 0.35%, and the angles too.", "The integral of the spin density's size, which is 0.18 μB per atom, changes by −3.74% when squeezed and by +3.14% when stretched, so d ln m/d ln V is 1.72. The net moment changes by +0.041 and −0.049 μB per formula unit.", "The remaining notes are on the crystal's structure and ground state.", "The magnetic order is undecided, since the lowest states are too close to rank with confidence. DFT often gives a metal weak moments that the real one lacks, so this one's may not be real.", "In its magnetic order, a distortion shifts atoms by up to 0.01 Å, which is averaged out in the structure that is given."]}, "run_times": {"this_property": ["r²SCAN relaxation in a fixed cell, 7 runs (21 atoms, 192 k-points, spin-polarised): from 11 min (3 steps) to 41 min (5 steps) on 16 vCPUs (Intel Xeon), summing to 3.1 h."]}}